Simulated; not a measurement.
{"formula": "Sr2Mg3Al", "space_group": "R-3m", "property": "electric field gradients and quadrupole couplings", "method": {"name": "r²SCAN", "program": "dft", "known_error": "In our tests on 74 crystals, 83 quadrupole couplings of various elements lay typically 10% from the measured ones, and within 25% four times in five, though small ones can be far off."}, "notes": ["The gradients are for atoms at rest. Vzz is the tensor's principal value of largest size. A coupling is the size of eQVzz/h, for the isotope's tabulated quadrupole moment Q (Stone, IAEA, INDC(NDS)-0833, 2021)."], "caution": "Some of these results are doubtful; see the notes after them.", "values": {"sites": {"Sr": {"Vzz_1e21_V_per_m2": -1.53, "asymmetry": 0.0, "isotope": "87Sr", "quadrupole_coupling_size_MHz": 11.3, "highest_NQR_line_MHz": 1.88}, "Mg": {"Vzz_1e21_V_per_m2": -0.21, "asymmetry": 0.31, "isotope": "25Mg", "quadrupole_coupling_size_MHz": 1.01, "highest_NQR_line_MHz": 0.298}, "Al": {"Vzz_1e21_V_per_m2": 1.13, "asymmetry": 0.0, "Vzz_axis": "along c", "isotope": "27Al", "quadrupole_coupling_size_MHz": 4.02, "highest_NQR_line_MHz": 1.21}}}, "structure": {"cell": {"a": 6.249, "c": 15.469}, "sites": [["Sr", "6c", 0, 0, 0.3726], ["Mg", "9d", 0.5, 0, 0.5], ["Al", "3a", 0, 0, 0]], "relaxed_in": "r²SCAN", "starting_structure": "a calculated one from the Alexandria database"}, "ground_state": {"method": "r²SCAN", "program": "dft", "energy_above_hull_meV_per_atom": 30, "magnetic_order": "none"}, "notes_on_the_results": {"notes": ["By Löwdin's projections, Al's p orbital along the axis of Vzz holds 0.97 electrons, and the two across it 1.00 each on average. These counts move charge from anions to cations, so they compare only between sites with like neighbours, and to about 0.03 electron. In our tests an imbalance of under 0.2 electron followed the gradient poorly.", "At Sr and Mg, a coarser mesh of k-points may change the gradient by up to a quarter, or by 0.04 × 10²¹ V/m² where it is small.", "The remaining notes are on the crystal's structure and ground state.", "Another structure of this formula, one from the Materials Project in space group P6_3/mmc, lies 9 meV per atom below the crystal."]}, "run_times": {"this_property": ["r²SCAN single point with electric field gradients (6 atoms, 13×13×13 k-mesh): 8 s on 16 vCPUs (AMD EPYC).", "r²SCAN single point with electric field gradients (6 atoms, 10×10×10 k-mesh): 14 s on 4 vCPUs (AMD EPYC).", "r²SCAN single point (6 atoms, 8×8×8 k-mesh): 13 s on 4 vCPUs (Intel Xeon).", "Together these used 3.9 vCPU-minutes."]}}